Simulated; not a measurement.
{"formula": "Na2FeTcF8", "space_group": "Cmmm", "property": "effective masses", "method": {"name": "r²SCAN+U without spin–orbit coupling or phonons, as the bare bands' conductivity masses, averaged over each edge's carriers at 300 K", "program": "The DFT code and BoltzTraP2 26.3.1"}, "notes": ["A carrier's mass is the harmonic mean over directions.", "The distance to the next band is the least at one k-point, among the states within 0.1 eV of the edge.", "A density-of-states mass is that of one band with both spins which would hold as many carriers.", "The moments are held in their order, which a real crystal may have lost at 300 K. Another order, even of nearly the same energy, can halve or double a heavy mass.", "Values are capped at 50 mₑ. A heavier mass is only rough, and the interpolation's noise can make it far too light.", "These masses can depend strongly on the U, and with the same U two codes differed by a quarter in one of our tests. Real carriers in such a crystal may hop as small polarons, which are left out.", "Coordinates of k are in the reciprocal axes of the conventional cell.", "The remaining notes are on the crystal's structure and ground state.", "r²SCAN+U can choose the wrong magnetic order, or give one to a crystal that really has none."], "caution": "Some of these results are doubtful; see the notes after them.", "values": {"electron_mass_mₑ": "over 50", "electron_masses_by_direction_mₑ": {"along c": "over 50", "along b": "over 50", "along a": "over 50"}, "electron_density_of_states_mass_mₑ": 18, "effective_density_of_conduction_states_at_300_K_per_cm3": 1.9e+21, "conduction_bottom_at": "zone-boundary point k = (0, 0, 0.5)", "distance_to_the_next_conduction_band_of_its_spin_eV": 0.16, "distance_to_the_conduction_bottom_of_the_other_spin_eV": 1.33, "hole_mass_mₑ": "over 50", "hole_masses_by_direction_mₑ": {"along c": 26, "along b": "over 50", "along a": "over 50"}, "hole_density_of_states_mass_mₑ": 21, "effective_density_of_valence_states_at_300_K_per_cm3": 2.4e+21, "valence_top_at": "zone-boundary point k = (0, 1, 0.5)", "distance_to_the_next_valence_band_of_its_spin_eV": 0.98, "distance_to_the_valence_top_of_the_other_spin_eV": 1.17}, "structure": {"cell": {"a": 6.83, "b": 7.163, "c": 6.672}, "sites": [["Na", "4k", 0, 0, 0.2412], ["Fe", "2b", 0.5, 0, 0], ["Tc", "2c", 0.5, 0, 0.5], ["F", "4g", 0.2235, 0, 0], ["F", "4h", 0.2171, 0, 0.5], ["F", "8n", 0, 0.3209, 0.2794]], "relaxed_in": "r²SCAN+U (U = 2.5 eV on Fe)", "starting_structure": "a calculated one from the Alexandria database"}, "ground_state": {"method": "r²SCAN+U", "program": "dft", "energy_above_hull_meV_per_atom": 38, "magnetic_order": "ferrimagnetic", "kind_of_order_is_decided_in_this_method": false}, "notes_on_the_results": {"notes": ["Electrons, whose edge lies at the zone-boundary point k = (0, 0, 0.5): 62 mₑ along c, 170 along b and 200 along a, with a harmonic mean of 110. Their density-of-states mass, that of one band with both spins which would hold as many carriers as all their valleys do, is 18.1 mₑ. At the edge's own wavevector, the next band of its spin lies 0.24 eV higher. Among the states within 0.1 eV of the edge, that vertical distance falls to about 0.16 eV. The other spin's edge lies about 1.33 eV higher.", "Holes, whose edge lies at the zone-boundary point k = (0, 1, 0.5): 25.8 mₑ along c, 240 along b and 380 along a, with a harmonic mean of 66. Their density-of-states mass, that of one band with both spins which would hold as many carriers as all their valleys do, is 21.2 mₑ. At the edge's own wavevector, the next band of its spin lies 1.13 eV lower. Among the states within 0.1 eV of the edge, that vertical distance falls to about 0.98 eV. The other spin's edge lies about 1.17 eV lower.", "The remaining notes are on the crystal's structure and ground state.", "The magnetic order is undecided, since the lowest states are too close to rank with confidence.", "The crystal has moments on Tc, which has no U, and in our tests on such compounds the gap in r²SCAN+U was typically a third of HSE06's."], "on_the_method": {"known_error": "We have no test on magnets or on bands as narrow as its electrons' and holes', whose masses depend strongly on the functional and the U, and whose real carriers often hop as small polarons."}}, "run_times": {"this_property": ["r²SCAN+U single point with band energies, 4 runs (12 atoms, 256 k-points, spin-polarised): from 9 s (bands at 40 k-points) to 16 s (bands at 320 k-points) on 16 vCPUs, summing to 56 s.", "BoltzTraP2, band interpolation and Boltzmann transport (12 atoms, 4 bands, 64 irreducible k-points): 9 s on 4 vCPUs (Intel Xeon).", "Together these used 16 vCPU-minutes."]}}